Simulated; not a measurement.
{"formula": "YMgCu2Si2", "space_group": "P-3m1", "property": "electric field gradients and quadrupole couplings", "method": {"name": "r²SCAN", "program": "dft", "known_error": "In our tests on 74 crystals, 83 quadrupole couplings of various elements lay typically 10% from the measured ones, and within 25% four times in five, though small ones can be far off."}, "notes": ["The gradients are for atoms at rest. Vzz is the tensor's principal value of largest size. A coupling is the size of eQVzz/h, for the isotope's tabulated quadrupole moment Q (Stone, IAEA, INDC(NDS)-0833, 2021)."], "caution": "Some of these results are doubtful; see the notes after them.", "values": {"sites": {"Y": {"Vzz_1e21_V_per_m2": 0.37, "asymmetry": 0.0}, "Mg": {"Vzz_1e21_V_per_m2": 0.0}, "Cu": {"Vzz_1e21_V_per_m2": 3.59, "asymmetry": 0.0, "Vzz_axis": "along c", "isotope": "63Cu", "quadrupole_coupling_size_MHz": 19.1, "highest_NQR_line_MHz": 9.55}, "Si": {"Vzz_1e21_V_per_m2": 3.22, "asymmetry": 0.0}}}, "structure": {"cell": {"a": 4.094, "c": 6.789}, "sites": [["Y", "1a", 0, 0, 0], ["Mg", "1b", 0, 0, 0.5], ["Cu", "2d", "1/3", "2/3", 0.3073], ["Si", "2d", "1/3", "2/3", 0.732]], "relaxed_in": "r²SCAN", "starting_structure": "a calculated one from the Alexandria database"}, "ground_state": {"method": "r²SCAN", "program": "dft", "energy_above_hull_meV_per_atom": 48, "magnetic_order": "none"}, "notes_on_the_results": {"notes": ["By Löwdin's projections, Cu's d orbitals hold 9.72 electrons, and dxy + dx²−y² − (dxz + dyz)/2 − dz² is −0.05, with z along the axis of Vzz. These counts move charge from anions to cations, so they compare only between sites with like neighbours, and to about 0.03 electron. A positive imbalance makes Vzz more positive, but uneven p orbitals, which aren't counted, often outweigh it.", "At Mg, Vzz is under 0.005 in size, and is counted as zero.", "At Y and Si, a coarser mesh of k-points may change the gradient by up to a quarter, or by 0.04 × 10²¹ V/m² where it is small."]}, "run_times": {"this_property": ["r²SCAN single point with electric field gradients (6 atoms, 4,356 k-points): 14 s on 16 vCPUs (AMD EPYC).", "r²SCAN single point with electric field gradients (6 atoms, 2,304 k-points): 20 s on 4 vCPUs (AMD EPYC).", "r²SCAN single point (6 atoms, 1,125 k-points): 13 s on 4 vCPUs (AMD EPYC).", "Together these used 5.9 vCPU-minutes."]}}